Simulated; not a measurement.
{"formula": "Cs2H2P2O7", "space_group": "C2/c", "property": "lattice thermal conductivity", "of": {"temperature_K": 300}, "method": {"name": "the phonons' Boltzmann equation with three-phonon, four-phonon and isotope scattering, and wave-like tunnelling between branches, on forces from r²SCAN", "program": "The DFT code, phono3py 4.13 and FourPhonon 1.3, with our own scripts for the force constants", "known_error": "In our tests near 300 K, some in PBEsol, crystals that were too anharmonic for this method or had imaginary modes came out at 0.3 to 4 times the measured value."}, "notes": ["Wavevectors q are in the reciprocal axes of the conventional cell.", "The remaining notes are on the crystal's structure and ground state.", "The gap in r²SCAN is typically 20 to 30% too narrow, by our tests."], "caution": "Some of these results are doubtful; see the notes after them.", "values": {"conductivity_W_per_m_K": null}, "structure": {"cell": {"a": 8.013, "b": 9.005, "c": 11.486, "beta": 90.51}, "sites": [["Cs", "8f", 0.0052, 0.228, 0.0217], ["H", "8f", 0.1919, 0.1986, 0.7382], ["P", "8f", 0.184, 0.4858, 0.7376], ["O", "4e", 0, 0.439, 0.25], ["O", "8f", 0.1872, 0.3426, 0.8054], ["O", "8f", 0.2054, 0.1012, 0.6933], ["O", "8f", 0.2243, 0.4809, 0.611]], "relaxed_in": "r²SCAN", "starting_structure": "a measured one from the Crystallography Open Database"}, "ground_state": {"method": "r²SCAN", "program": "dft", "energy_above_hull_meV_per_atom": 0, "magnetic_order": "none"}, "notes_on_the_results": {"notes": ["The conductivity isn't settled, since the calculation gives its phonons a mean width of 10.2% of their frequencies, which is too wide for the method, whose limit is 8%. That width may be the method's error, since the crystal has stiff bonds, with phonons up to 2745 cm⁻¹, and where such bonds swing, as in a molecular ion, this method can overstate four-phonon scattering. Without four-phonon scattering, whose calculated rates are unsure once they are so high, the mean width would be 5.3%. The fitted force constants give no imaginary phonon.", "The solution itself came to 0.82 W/(m K), as a mean over directions. That and the figures below may be far off, and count as no values. In our tests, crystals that were too anharmonic mostly came out at 0.4 to 0.9 times their measured conductivities, but CuI at 4 times. The force constants were fitted to the forces in 70 randomly displaced supercells, with Born charges found by perturbation theory with r²SCAN.", "By direction, the solution came to 0.51 W/(m K) along a, 1.36 along b and 0.57 along c.", "The heat capacity is 1.59 MJ/(m³ K). In displacements as large as classical thermal motion's, the cubic forces are 15% of the harmonic ones. The strongest bonds set that figure, which says little of a loosely held atom. Over all the modes, most of which carry little heat, the phonons' widths are on average 10.2% of their frequencies, and would be 5.3% without four-phonon scattering. Four-phonon collisions make 29% of the scattering of those that carry the heat.", "Half of the heat is carried by phonons below 128 cm⁻¹, and nine tenths below 434, in a spectrum that reaches 2745 and whose widest gap runs from 1368 to 2579. Half is carried by free paths of over 1.4 nm, in modes that hold 4.5% of the heat capacity. Half is carried by phonons that are faster than 1.8 km/s, and half by those that live longer than 0.72 ps. These medians follow whichever modes still carry the heat, so more scattering can raise them. Those figures are of the mean over directions. In the worst one, half of the heat is carried by modes that hold 1.7% of the heat capacity, and the carriers' velocities have a median component that way of 0.92 km/s, and their lifetimes a median of 1.6 ps. In the best, those are 3.1%, 2.5 km/s and 0.39 ps.", "By frequency, in steps of 100 cm⁻¹ from zero, the shares of the heat are 48, 16, 19, 5, 5 and 3%, with 2% above 600. By branch, counted from the lowest at each wavevector, the first 6 carry 10, 11, 14, 2, 3 and 1%, and the other 72 together 60%.", "These are the 8 modes with the largest shares of the heat on this mesh of 250 wavevectors, each with its number of equivalent wavevectors, its frequency, speed and lifetime, and their joint share: branch 3 at q = (0, 0, 1/5), ×2, 19 cm⁻¹, 3.2 km/s, 16 ps, 4.4%; branch 3 at q = (0, 1/5, 0), ×2, 28 cm⁻¹, 3.0 km/s, 6.8 ps, 2.3%; branch 3 at q = (1/5, 0, 0), ×2, 26 cm⁻¹, 2.8 km/s, 5.6 ps, 1.9%; branch 2 at q = (0, 1/5, 1/5), ×4, 18 cm⁻¹, 1.8 km/s, 8.3 ps, 1.6%; branch 3 at q = (0, 1/5, 1/5), ×4, 32 cm⁻¹, 2.4 km/s, 3.6 ps, 1.2%; branch 2 at q = (1/5, 1/5, 0), ×4, 22 cm⁻¹, 1.9 km/s, 4.5 ps, 1.0%; branch 2 at q = (1/5, 0, −1/5), ×2, 19 cm⁻¹, 1.7 km/s, 9.6 ps, 0.9%; branch 5 at q = (0, 0, 2/5), ×2, 37 cm⁻¹, 2.7 km/s, 5.2 ps, 0.9%. The modes nearest Γ also stand for the longer waves that the mesh misses, so their shares, and those of the lowest frequencies, depend on the mesh. The four-phonon rates are sampled at random, so the lifetime and share of a mode that is scattered mostly that way can be far off.", "It would be 26% higher without four-phonon scattering, the same with one isotope of each element, and 1% lower by relaxation times, which treat every collision as resisting the flow. Tunnelling between modes gives 48% of it, or 0.39 W/(m K), which is left out of the shares of the heat above. Our own correction for the longest sound waves, which phono3py's mesh samples poorly, gives 5% of the conductivity. In grains of 100 nm, whose walls scatter every phonon, it is 0.79 W/(m K), or 96% as much. That includes 0.39 W/(m K) of tunnelling, which was calculated again with the walls' scattering added to the modes' widths. Of the heat in those grains, tunnelling aside, half is carried below 146 cm⁻¹ and nine tenths below 439, and the lowest three branches carry 32%. With tunnelling, the conductivity within such a grain is 0.50 W/(m K) along a, 1.34 along b and 0.54 along c. Tunnelling isn't calculated again for the mean values without four-phonon scattering and with one isotope of each element, but is held at 0.39 W/(m K).", "By the fitted force constants, the lowest optical mode at Γ is 37 cm⁻¹, moving the atoms mostly along b, with 93% of its kinetic energy on Cs; and the lowest mode of the waves that double the cell, at q = (0, 0, 1/2), is 21 cm⁻¹, with 53% of its kinetic energy on Cs, 30% on O and 16% on P. Under 40 cm⁻¹ the fit can be off by tens of cm⁻¹, and can hide a weak instability. A mode can be low because its atoms are heavy, so these shares needn't show which atom is held most loosely.", "At 300 K its phonons are strongly damped. Heat then also shifts their frequencies, which is left out, and can change the value by a third or more. The widths and the four-phonon share may be too high, and the conductivity too low, since the crystal has stiff bonds, with phonons up to 2745 cm⁻¹, and where such bonds swing, as in a molecular ion, this method can overstate four-phonon scattering. Hydrogen's zero-point motion is large, and its effect on the force constants is left out. In our test, r²SCAN gave LiH 1.5 times its measured conductivity, and NaH 3 times a pressed pellet's.", "A separate calculation of its harmonic spectrum, by frozen waves, found no imaginary mode at its own wavevectors."]}, "run_times": {"this_property": ["Drawing of randomly displaced supercells: 2 s on 4 vCPUs (AMD EPYC).", "r²SCAN single point, 62 runs: from 7 s (104 atoms, 2 k-points) to 26 s (130 atoms, 4 k-points) on 16 vCPUs (AMD EPYC), summing to 13 min.", "r²SCAN single point, 12 runs (78 atoms, 2 k-points): 14 to 18 s each on 4 vCPUs (AMD EPYC), summing to 3.3 min.", "r²SCAN DFPT permittivity and Born charges with their ground state (26 atoms, 24 k-points, further k-points of its own for the field's response): 16 s on 16 vCPUs (AMD EPYC).", "phono3py and FourPhonon, phonon Boltzmann transport with three-phonon scattering and randomly sampled four-phonon processes, after a fit of force constants to given forces (26 atoms, 250 three-phonon q-points): 12 min on 16 vCPUs (AMD EPYC).", "Together these used 6.8 vCPU-hours."]}}